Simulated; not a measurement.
{"material": "amorphous SiO₂/largely crystalline HfO₂ with an oxide layer of 75% B and 25% P", "family": "dipole layers between amorphous silica and largely crystalline hafnia", "design": {"dopant": "P", "codopant": "B", "share": 75}, "added_cations_1e14_per_cm2": {"B": 5.44, "P": 1.81}, "method": "Learned potentials made this structure. NEP89 quenched the two films, and PET-MAD relaxed them, and then, with every mass set to 25 u, melted the middle of the stack at 5000 K, held it at 3200 K for 4.5 ps, cooled it to 1400 K in 9 ps and then to 100 K, and relaxed it. r²SCAN at 500 eV (PAW, Γ point, dipole correction) then relaxed it for up to 12 steps, towards 0.12 eV/Å. Atoms tagged 0 stayed where the potentials put them, and those tagged 2 moved as one body. The undoped stacks' and crystalline oxides' values were calculated beforehand in the DFT code, with the same PAW files. A threshold shift is the vacuum step of a blank, which is the same stack with a layer of HfO₂, less this stack's. In trials with P alone, no chain of bonds joined the silica to the hafnia in 3 of 16 cells. The shift of such a cell is that of two separate faces with the oxide between them, and not of a bonded gate stack.", "check_against_measurements": "This method missed its check: for six elements, differences between mean shifts were 0.32 V off, where 0.25 was allowed and predicting no change gives 0.44. That supports a large change's direction, and not its size. The other quantities are unchecked. No measured shift was compared for B. No measured shift was compared for P.", "limits": "There is no silicon channel, gate metal or fixed charge, and the layer was put at the interface by hand. The potentials have no explicit long-range electrostatics. PET-MAD's energies favour large dipoles more than r²SCAN's do, so it probably exaggerates differences between layers. The slab's free faces can set its gap. The melt's height is fixed by an assumed volume for each oxide, which the added thickness mostly repeats.", "note": "This is one small glass. Its step scatters from glass to glass by 0.6 to 1.2 V, depending on the layer, so only the mean of many is a prediction. A state's shares are as the DFT code divides it among the atoms, and another division would give other shares.", "zero_of_the_shifts": "The blank only adds HfO₂ to HfO₂, which should shift nothing, yet its vacuum step lies 0.26 ± 0.05 V from that of the stack with no layer, for an unknown cause. So the zero of these shifts is unsure by about that much, and those from the blank were mostly more negative than the measured ones.", "threshold_shift_of_all_cells_V": {"mean": -0.31, "standard_error": 0.099, "cells": 124, "mean_from_the_stack_with_no_layer": -0.061}, "r2SCAN": {"vacuum_step_hafnia_less_silica_eV": -0.356, "slab_gap_eV": 4.158, "highest_filled_state_shares": {"O": 0.95, "Si": 0.0, "Hf": 0.05, "P": 0.0, "B": 0.0}, "lowest_empty_state_shares": {"O": 0.48, "Si": 0.09, "Hf": 0.41, "P": 0.01, "B": 0.01}, "threshold_shift_V": -1.228, "largest_force_left_eV_per_angstrom": 0.078, "dopants": {"B": {"effective_coordination_number": 2.92, "oxygen_bond_angstrom": 1.366, "share_of_its_oxygens_on_Si": 0.0, "share_of_its_oxygens_on_Hf": 0.82}, "P": {"effective_coordination_number": 3.88, "oxygen_bond_angstrom": 1.534, "share_of_its_oxygens_on_Si": 0.12, "share_of_its_oxygens_on_Hf": 0.5}}, "Si_O_Si_bridges": 46, "oxygens_on_one_Si": 4, "O_O_bonds": 0}, "structure_from_the_learned_potentials": {"cell_angstrom": [10.5, 10.5, 29.0], "elements": "O O Si O O O O Si O O O Si O O O Si O Si Si O O O O O O O Si O Si Si O O O Si O O Si O Si O Si O O O O Si O O Si O Si O O O O Si O O Si O O Si Si O O Si Si O Si Si O O O Hf O Hf O Hf Hf Hf Hf Hf O O O O O Hf O O O O O O O Hf O Hf O Hf O Hf O O Hf O Hf O Hf O O O Hf O O O O Hf O O O O O Hf O Hf Hf O O O Hf O Hf O O O O Hf O Hf O O O O O O P O B O B O O P O B B O O O O O O B O B", "tags": "0111011001111001111101001101100101010000011001100000110001111011000011011112221212222212111212112221222111221211112221221212112112111111222221211111111111111111111111", "positions_angstrom": [[8.967, 6.445, 8.236], [10.245, 9.816, 12.68], [0.435, 2.803, 11.296], [5.079, 6.65, 9.861], [9.405, 0.626, 8.122], [8.775, 6.165, 12.499], [9.113, 4.86, 10.318], [9.169, 3.607, 6.367], [5.308, 5.463, 5.408], [0.084, 1.714, 14.718], [7.906, 8.638, 12.882], [7.725, 7.289, 11.997], [3.97, 7.901, 11.819], [7.286, 8.563, 8.0], [1.901, 3.538, 7.649], [0.93, 10.493, 11.828], [8.46, 10.374, 10.329], [2.009, 4.316, 9.031], [9.76, 10.193, 9.379], [3.038, 9.42, 9.799], [4.008, 9.13, 7.489], [3.577, 4.717, 9.198], [6.119, 5.39, 7.841], [0.86, 5.498, 8.909], [4.826, 10.45, 11.437], [8.096, 0.856, 12.585], [3.455, 10.267, 8.484], [8.144, 3.542, 12.605], [3.588, 9.377, 11.328], [6.698, 5.622, 6.289], [3.082, 10.198, 5.327], [0.601, 10.475, 10.236], [2.336, 0.606, 7.66], [8.734, 9.95, 13.246], [7.866, 4.524, 5.942], [1.054, 1.587, 12.192], [9.377, 0.523, 6.495], [7.292, 7.122, 5.933], [1.704, 3.716, 6.046], [3.676, 7.601, 5.193], [1.979, 0.696, 6.066], [2.349, 9.887, 12.234], [6.244, 6.702, 12.232], [3.804, 6.419, 7.373], [4.608, 0.813, 9.007], [4.082, 3.649, 12.439], [6.672, 1.748, 10.5], [8.884, 2.026, 6.043], [8.414, 7.812, 8.91], [9.402, 3.874, 7.952], [4.685, 5.792, 8.564], [0.396, 0.261, 5.918], [9.496, 2.195, 10.706], [1.504, 3.276, 10.185], [2.661, 4.949, 5.484], [9.754, 5.168, 8.857], [0.123, 4.007, 5.685], [0.085, 4.057, 12.263], [8.141, 1.313, 10.996], [4.138, 5.178, 11.908], [7.894, 7.592, 10.417], [7.172, 8.71, 6.366], [9.093, 4.685, 11.947], [4.337, 2.558, 11.234], [8.358, 9.813, 5.997], [4.127, 9.036, 5.872], [3.829, 6.07, 5.79], [2.122, 2.226, 5.49], [4.83, 6.58, 11.472], [5.096, 1.29, 10.522], [5.762, 9.239, 5.7], [9.795, 8.666, 8.918], [0.339, 8.713, 15.775], [2.094, 2.065, 14.727], [0.448, 4.504, 20.153], [3.828, 9.631, 22.272], [0.327, 5.75, 23.752], [2.076, 1.794, 23.375], [5.48, 6.035, 19.768], [7.324, 4.387, 22.282], [3.7, 3.563, 18.313], [2.077, 7.046, 23.38], [9.067, 5.797, 21.8], [7.329, 8.195, 23.807], [9.064, 0.546, 21.789], [0.326, 8.192, 23.803], [3.854, 10.094, 20.209], [0.326, 4.384, 22.277], [5.716, 9.934, 18.003], [8.8, 7.096, 17.757], [7.466, 9.76, 20.01], [5.579, 8.516, 21.991], [0.336, 10.12, 20.105], [2.075, 5.796, 21.797], [8.943, 10.19, 17.7], [10.315, 0.044, 16.096], [7.324, 2.942, 23.804], [7.326, 9.633, 22.272], [9.073, 3.27, 21.988], [8.84, 6.22, 19.681], [9.076, 8.516, 21.988], [0.325, 9.632, 22.273], [7.321, 0.5, 23.746], [0.25, 7.065, 19.747], [9.099, 5.368, 16.502], [0.429, 1.429, 17.41], [9.072, 1.796, 23.374], [5.575, 3.27, 21.991], [2.121, 0.304, 19.587], [5.578, 5.799, 21.798], [4.67, 1.971, 18.679], [5.138, 3.725, 16.093], [8.994, 0.739, 19.599], [2.102, 0.179, 15.528], [3.828, 0.497, 23.745], [2.078, 3.267, 21.985], [0.327, 2.94, 23.797], [7.544, 8.679, 18.03], [5.574, 0.547, 21.787], [3.827, 8.191, 23.802], [7.262, 4.912, 20.235], [2.077, 8.517, 21.988], [6.993, 7.314, 19.462], [5.578, 7.046, 23.385], [5.329, 3.533, 13.552], [8.596, 2.367, 14.215], [5.574, 1.793, 23.375], [5.254, 4.966, 17.984], [2.045, 2.285, 18.898], [0.318, 0.499, 23.745], [5.728, 0.618, 19.651], [6.711, 2.049, 14.992], [1.989, 6.189, 19.775], [4.208, 1.753, 14.931], [3.772, 7.096, 19.737], [7.311, 1.766, 19.569], [7.323, 5.75, 23.762], [9.075, 7.047, 23.384], [3.823, 2.939, 23.804], [3.826, 4.383, 22.279], [2.073, 0.544, 21.792], [9.873, 6.592, 15.125], [3.826, 5.749, 23.754], [3.787, 4.477, 20.102], [7.035, 5.269, 16.425], [8.865, 3.754, 15.397], [0.719, 7.356, 15.088], [9.921, 2.48, 19.505], [5.932, 4.721, 16.804], [2.428, 10.05, 17.769], [10.067, 3.783, 19.353], [2.345, 5.265, 17.953], [0.527, 4.691, 16.58], [5.362, 2.716, 14.882], [2.331, 2.759, 16.65], [1.502, 2.179, 17.618], [2.925, 10.07, 16.506], [2.763, 3.324, 13.304], [1.388, 7.45, 13.795], [8.709, 10.483, 14.776], [1.697, 6.731, 16.218], [6.254, 8.356, 16.492], [9.28, 4.591, 18.51], [5.304, 9.266, 16.848], [4.143, 9.54, 16.17], [1.5, 5.531, 16.874]]}, "structure_after_r2SCAN": {"cell_angstrom": [10.5, 10.5, 29.0], "elements": "O O Si O O O O Si O O O Si O O O Si O Si Si O O O O O O O Si O Si Si O O O Si O O Si O Si O Si O O O O Si O O Si O Si O O O O Si O O Si O O Si Si O O Si Si O Si Si O O O Hf O Hf O Hf Hf Hf Hf Hf O O O O O Hf O O O O O O O Hf O Hf O Hf O Hf O O Hf O Hf O Hf O O O Hf O O O O Hf O O O O O Hf O Hf Hf O O O Hf O Hf O O O O Hf O Hf O O O O O O P O B O B O O P O B B O O O O O O B O B", "tags": "0111011001111001111101001101100101010000011001100000110001111011000011011112221212222212111212112221222111221211112221221212112112111111222221211111111111111111111111", "positions_angstrom": [[8.967, 6.445, 8.236], [10.159, 10.017, 12.711], [0.408, 2.875, 11.311], [5.065, 6.718, 9.818], [9.405, 0.626, 8.122], [8.785, 6.28, 12.441], [9.099, 4.881, 10.309], [9.169, 3.607, 6.367], [5.308, 5.463, 5.408], [-0.086, 1.911, 14.659], [7.877, 8.754, 12.873], [7.716, 7.397, 11.994], [3.962, 7.985, 11.806], [7.286, 8.563, 8.0], [1.901, 3.538, 7.649], [0.89, 10.573, 11.859], [8.44, 10.431, 10.343], [2.006, 4.322, 9.031], [9.74, 10.218, 9.404], [3.012, 9.461, 9.808], [4.008, 9.13, 7.489], [3.578, 4.718, 9.187], [6.119, 5.39, 7.841], [0.86, 5.498, 8.909], [4.788, 10.54, 11.45], [7.976, 0.976, 12.586], [3.455, 10.267, 8.484], [8.128, 3.696, 12.655], [3.555, 9.46, 11.342], [6.698, 5.622, 6.289], [3.082, 10.198, 5.327], [0.57, 10.54, 10.266], [2.336, 0.606, 7.66], [8.644, 10.101, 13.272], [7.866, 4.524, 5.942], [1.055, 1.678, 12.227], [9.377, 0.523, 6.495], [7.292, 7.122, 5.933], [1.704, 3.716, 6.046], [3.676, 7.601, 5.193], [1.979, 0.696, 6.066], [2.317, 9.976, 12.244], [6.236, 6.798, 12.211], [3.804, 6.419, 7.373], [4.608, 0.813, 9.007], [4.062, 3.756, 12.326], [6.655, 1.812, 10.454], [8.884, 2.026, 6.043], [8.414, 7.812, 8.91], [9.402, 3.874, 7.952], [4.685, 5.792, 8.564], [0.396, 0.261, 5.918], [9.469, 2.255, 10.752], [1.48, 3.29, 10.18], [2.661, 4.949, 5.484], [9.754, 5.168, 8.857], [0.123, 4.007, 5.685], [0.083, 4.156, 12.251], [8.108, 1.372, 10.995], [4.14, 5.281, 11.821], [7.862, 7.66, 10.405], [7.172, 8.71, 6.366], [9.09, 4.785, 11.944], [4.323, 2.643, 11.147], [8.358, 9.813, 5.997], [4.127, 9.036, 5.872], [3.829, 6.07, 5.79], [2.122, 2.226, 5.49], [4.835, 6.684, 11.434], [5.083, 1.345, 10.5], [5.762, 9.239, 5.7], [9.783, 8.687, 8.948], [0.219, 8.937, 15.46], [1.935, 2.293, 14.534], [0.1, 5.09, 19.892], [3.607, 10.209, 22.023], [0.105, 6.328, 23.503], [1.854, 2.372, 23.127], [5.333, 6.541, 19.516], [7.102, 4.965, 22.033], [3.554, 4.083, 18.027], [1.855, 7.624, 23.131], [8.845, 6.375, 21.552], [7.107, 8.773, 23.558], [8.842, 1.124, 21.54], [0.104, 8.77, 23.554], [3.61, 10.687, 19.937], [0.104, 4.962, 22.029], [5.568, 10.408, 17.755], [8.554, 7.473, 17.506], [7.239, 10.291, 19.797], [5.357, 9.094, 21.742], [0.119, 10.625, 19.9], [1.854, 6.374, 21.548], [8.845, 10.54, 17.568], [10.276, 0.254, 16.048], [7.102, 3.52, 23.556], [7.104, 10.211, 22.024], [8.851, 3.848, 21.74], [8.738, 6.661, 19.439], [8.854, 9.094, 21.739], [0.103, 10.21, 22.025], [7.099, 1.078, 23.498], [0.122, 7.596, 19.405], [8.829, 5.709, 16.311], [0.351, 1.765, 17.301], [8.85, 2.374, 23.126], [5.353, 3.848, 21.742], [1.854, 0.844, 19.333], [5.356, 6.377, 21.55], [4.49, 2.478, 18.397], [4.934, 4.05, 15.941], [8.789, 1.231, 19.375], [1.944, 0.447, 15.381], [3.606, 1.075, 23.496], [1.856, 3.845, 21.737], [0.105, 3.518, 23.549], [7.359, 9.117, 17.864], [5.352, 1.125, 21.538], [3.605, 8.769, 23.554], [7.042, 5.41, 19.996], [1.855, 9.095, 21.739], [6.876, 7.817, 19.326], [5.356, 7.624, 23.136], [5.275, 3.624, 13.458], [8.434, 2.538, 14.282], [5.352, 2.371, 23.126], [5.137, 5.493, 17.689], [1.903, 2.85, 18.65], [0.096, 1.077, 23.496], [5.527, 1.135, 19.392], [6.527, 2.227, 15.06], [1.87, 6.732, 19.502], [4.026, 1.987, 14.905], [3.621, 7.641, 19.473], [7.125, 2.259, 19.214], [7.101, 6.328, 23.514], [8.853, 7.625, 23.135], [3.601, 3.517, 23.556], [3.605, 4.961, 22.03], [1.852, 1.122, 21.544], [9.676, 6.825, 14.89], [3.604, 6.327, 23.505], [3.61, 5.021, 19.823], [6.793, 5.653, 15.945], [8.707, 3.886, 15.508], [0.514, 7.587, 14.731], [9.794, 2.937, 19.303], [5.739, 5.149, 16.5], [2.049, 10.266, 17.598], [9.8, 4.242, 19.124], [2.249, 5.793, 17.674], [0.272, 5.155, 16.614], [5.205, 2.917, 14.848], [2.087, 3.211, 16.358], [1.333, 2.662, 17.394], [2.684, 10.308, 16.397], [2.702, 3.491, 13.127], [1.029, 7.668, 13.366], [8.589, 10.644, 14.793], [1.593, 6.933, 15.717], [6.036, 8.663, 16.393], [8.922, 4.957, 18.299], [5.104, 9.599, 16.716], [3.897, 9.768, 16.108], [1.33, 5.939, 16.639]]}, "run_times": ["melt and quench of 2 cells with the learned potential PET-MAD, 64 runs (166 atoms): 1,981 to 5,864 s each on 4 vCPUs (AMD EPYC, Intel Xeon).", "r²SCAN relaxation, 127 runs (166 atoms): 99 to 917 s each on 16 vCPUs (AMD EPYC, Intel Xeon).", "HSE06 single point, 4 runs (166 atoms): 399 to 1,049 s each on 16 vCPUs (AMD EPYC, Intel Xeon)."]}